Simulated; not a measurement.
{"formula": "BaCa2LaPd", "space_group": "P4/mmm", "property": "plasma frequency and Fermi velocity", "method": {"name": "r²SCAN", "program": "The DFT code and BoltzTraP2 26.3.1", "known_error": "In our tests on 28 metals, its plasma frequencies missed the measured ones by 13% in the median and were mostly too high, most of all in the magnets Fe and FeSn, at 1.7 and 2.6 times the measured."}, "notes": ["BoltzTraP2 interpolated the bands from 666 irreducible k-points. The sums over the Fermi surface are at 300 K, without spin–orbit coupling. The plasma frequency is Drude's, unscreened. All electrons are taken to have one mean free path λ, which isn't calculated. Correlations that make electrons heavier are left out."], "structure": {"cell": {"a": 5.934, "c": 5.621}, "sites": [["Ba", "1a", 0, 0, 0], ["Ca", "2e", 0, 0.5, 0.5], ["La", "1c", 0.5, 0.5, 0], ["Pd", "1d", 0.5, 0.5, 0.5]], "relaxed_in": "r²SCAN", "starting_structure": "a calculated one from the Alexandria database"}, "values": {"plasma_frequency_eV": 2.32, "rms_fermi_velocity_1e5_m_per_s": 3.33, "resistivity_times_mean_free_path_1e-16_ohm_m2": 32.4, "lowest_plasma_frequency_eV": 2.06, "highest_plasma_frequency_eV": 2.76, "resistivity_times_mean_free_path_along_best_axis_1e-16_ohm_m2": 23.5, "resistivity_times_mean_free_path_along_worst_axis_1e-16_ohm_m2": 39.9}, "ground_state": {"method": "r²SCAN", "program": "dft", "energy_above_hull_meV_per_atom": 38, "magnetic_order": "none"}, "notes_on_the_results": {"notes": ["The plasma frequency is 2.06 eV in the ab plane and 2.76 along c, with a root mean square of 2.32. On their own k-mesh, these sums have 0.73 states per eV and atom at the Fermi level.", "The resistivity times λ is 39.9 × 10⁻¹⁶ Ω m² in the ab plane and 23.5 along c, with a harmonic mean of 32.4."]}, "run_times": {"this_property": ["r²SCAN single point with band energies, 2 runs (5 atoms, 250 k-points): 14 s (bands at 48 k-points) and 16 s (bands at 115 k-points) on 4 vCPUs (AMD EPYC).", "r²SCAN single point with band energies, 5 runs (5 atoms, 250 k-points): from 8 s (bands at 270 k-points) to 16 s (bands at 666 k-points) on 16 vCPUs (AMD EPYC), summing to 52 s.", "BoltzTraP2, band interpolation and Boltzmann transport, 4 runs (5 atoms, 5 bands): from 3 s (48 irreducible k-points) to 6 s (666 irreducible k-points) on 4 vCPUs (AMD EPYC), summing to 16 s.", "Together these used 17 vCPU-minutes."]}}